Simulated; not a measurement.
{"formula": "Zr4Ta2C5", "space_group": "C2/m", "property": "vacancy", "of": {"defect": "C vacancy", "site": ["C", "4h", 0, 0.1579, 0.5], "charge": 0}, "method": {"name": "r²SCAN supercell, relaxed in a fixed cell", "program": "dft", "known_error": "In 25 pure metals the vacancy's energy was 0.3 eV from the measured one on average and up to 1.1 eV off; no alloy or metallic compound was checked, and of magnetic compounds only two oxides, whose O vacancies were 0.3 and 0.9 eV too high."}, "notes": ["It is in a supercell of 55 atoms that repeats every 9.4 Å.", "In the compound the chemical potential of C is at most its element's, and wherever it is lower, the vacancy costs less by as much.", "An element's sites are numbered in the order in which the structure lists them.", "The values leave out spin–orbit coupling."], "values": {"formation_energy_with_its_atom_put_in_its_element_eV": 1.97, "the_same_with_no_atom_moved_eV": 2.39, "element_as": "graphite (space group P6_3/mmc)", "change_of_net_moment_muB": 0.0}, "structure": {"cell": {"a": 5.711, "b": 9.749, "c": 5.692, "beta": 110.96}, "sites": [["Zr", "8j", 0.246, 0.1752, 0.2504], ["Ta", "4i", 0.2295, 0, 0.7725], ["C", "2a", 0, 0, 0], ["C", "4g", 0, 0.3395, 0], ["C", "4h", 0, 0.1579, 0.5]], "relaxed_in": "r²SCAN", "starting_structure": "a calculated one, made by putting other elements into a structure from the Materials Project or the Crystallography Open Database and relaxing it with the learned potential PET-OMat"}, "ground_state": {"method": "r²SCAN", "program": "dft", "energy_above_hull_meV_per_atom": 0, "magnetic_order": "none"}, "notes_on_the_results": {"notes": ["Of the sites that DFT relaxed, the cheapest is C3.", "Relaxing moves the nearest atoms: 2 Ta by 0.11 Å outwards; 4 Zr by 0.06 Å outwards.", "A learned potential (PET-OMat) gave DFT its first guesses, and found no other low minimum by pushing the atoms around this vacancy. Also relaxed: C2, 0.36 eV higher (its largest move is Zr's 0.13 Å); C1, 1.04 eV higher (its largest move is Ta's 0.22 Å). That comparison is only on the relaxation's coarser k-points."]}, "run_times": {"this_property": ["The learned potential PET-OMat, relaxations of a supercell with a vacancy (54 atoms, 3 defect positions): 22 s on 16 vCPUs (AMD EPYC).", "r²SCAN relaxation in a fixed cell, 4 runs (24 k-points): from 24 s (54 atoms, 5 steps) to 37 s (54 atoms, 6 steps) on 16 vCPUs (AMD EPYC), summing to 1.9 min.", "r²SCAN single point, 11 runs: from 12 s (54 atoms, 24 k-points) to 1.7 min (54 atoms, 192 k-points) on 16 vCPUs (AMD EPYC), summing to 7.3 min.", "r²SCAN single point (11 atoms, 120 k-points): 20 s on 4 vCPUs (AMD EPYC).", "Together these used 2.6 vCPU-hours.", "Its runs, timed or not, include those on the perfect crystal, but not any shared ones behind its element's energy."]}}